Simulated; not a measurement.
{"formula": "Sr2WO5", "space_group": "Cmcm", "property": "elastic stiffness", "method": {"name": "r²SCAN, from the stresses under small strains with the atoms relaxed, at 0 K", "program": "dft", "known_error": "In our tests of r²SCAN on semiconductors and insulators without moments, the bulk modulus was typically 6% from the measured one (167 crystals), and the shear modulus 4%, mostly too high (57)."}, "notes": ["The values leave out spin–orbit coupling.", "The remaining notes are on the crystal's structure and ground state.", "In a wide-gap oxide of Ti, V, Nb, Ta, Mo or W, the gap in r²SCAN is typically 0 to 15% below the measured edge of absorption, by our tests."], "caution": "Some of these results are doubtful; see the notes after them.", "values": {"bulk_modulus_GPa": null, "shear_modulus_GPa": null, "young_modulus_GPa": null, "poisson_ratio": null, "elastically_stable": null, "elastic_constants_GPa": null, "density_g_per_cm3": 5.45}, "structure": {"cell": {"a": 3.971, "b": 12.324, "c": 10.93}, "sites": [["Sr", "8f", 0, 0.1408, 0.0697], ["W", "4c", 0, 0.8449, 0.25], ["O", "4c", 0, 0.3286, 0.25], ["O", "8f", 0, 0.0497, 0.6292], ["O", "8f", 0, 0.2647, 0.6194]], "relaxed_in": "r²SCAN", "starting_structure": "a calculated one from the Alexandria database"}, "ground_state": {"method": "r²SCAN", "program": "dft", "energy_above_hull_meV_per_atom": 161, "magnetic_order": "none"}, "notes_on_the_results": {"notes": ["A strain of about 1% moves atoms by up to 0.27 Å, and that cell ends about 18 meV per atom below the relaxed crystal. So the crystal is unstable, or only a small barrier keeps it from a lower structure, and there are no reliable elastic constants. Atoms of the site W move furthest, one of them roughly along a, under the strain ε₃ = −1%, ε₆ = +1.5% (x along a and y in the plane of a and b).", "A linear fit to the stresses all the same gives, in GPa, C₁₁ = 204, C₁₂ = 93.8, C₁₃ = 64.7, C₂₂ = 177, C₂₃ = 53.5, C₃₃ = 164, C₄₄ = 28.8, C₅₅ = 1.0, C₆₆ = 2.6 (atoms relaxed under strains of about 1%, x along a and y in the plane of a and b). Hill's mean of those gives a bulk modulus of 106 GPa and a shear modulus of 16.0 GPa. These numbers may be far off, and don't count as results.", "That fit includes the lower structure's stress, so its numbers aren't this crystal's.", "The remaining notes are on the crystal's structure and ground state.", "The crystal lies 161 meV per atom above another structure of this formula, one from our own calculations in space group C2/m.", "Another structure of this formula, one from the Materials Project in space group Pnma, lies 148 meV per atom below the crystal."]}, "run_times": {"this_property": ["r²SCAN relaxation in a fixed cell for the elastic constants, 6 runs (16 atoms, 80 k-points): from 14 s (6 steps) to 28 s (9 steps) on 16 vCPUs (AMD EPYC), summing to 1.9 min."]}}